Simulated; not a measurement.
{"formula": "KAu3Si2", "space_group": "C2/m", "property": "electric field gradients and quadrupole couplings", "method": {"name": "r²SCAN", "program": "dft", "known_error": "These runs use's own PAW data, which differ from the ground state's."}, "notes": ["The gradients are for atoms at rest. Vzz is the tensor's principal value of largest size. A coupling is the size of eQVzz/h, for the isotope's tabulated quadrupole moment Q (Stone, IAEA, INDC(NDS)-0833, 2021). A site's number counts its element's sites in the structure's order.", "Spin–orbit coupling is left out, which can move the gradients at and beside Au. In our tests it moved some heavy elements' by next to nothing, and Bi's in Bi₂Se₃ by over half."], "caution": "Some of these results are doubtful; see the notes after them.", "values": {"sites": {"K": {"Vzz_1e21_V_per_m2": -0.55, "asymmetry": 0.19, "isotope": "39K", "quadrupole_coupling_size_MHz": 0.797, "highest_NQR_line_MHz": 0.401}, "Au1": {"Vzz_1e21_V_per_m2": -71.4, "asymmetry": 0.02, "Vzz_axis": "towards a neighbouring Si", "isotope": "197Au", "quadrupole_coupling_size_MHz": 945, "highest_NQR_line_MHz": 472}, "Au2": {"Vzz_1e21_V_per_m2": 47.5, "asymmetry": 0.19, "Vzz_axis": "at 76° to its shortest bond (to Si)", "isotope": "197Au", "quadrupole_coupling_size_MHz": 628, "highest_NQR_line_MHz": 316}, "Si": {"Vzz_1e21_V_per_m2": 3.88, "asymmetry": 0.48}}}, "structure": {"cell": {"a": 12.52, "b": 4.68, "c": 4.852, "beta": 108.04}, "sites": [["K", "2a", 0, 0, 0], ["Au", "2d", 0, 0.5, 0.5], ["Au", "4i", 0.2459, 0, 0.8297], ["Si", "4i", 0.2972, 0, 0.3827]], "relaxed_in": "r²SCAN", "starting_structure": "a guess, made by putting other elements into another crystal's structure, and relaxing or resizing it with learned potentials"}, "ground_state": {"method": "r²SCAN", "program": "dft", "energy_above_hull_meV_per_atom": 5, "magnetic_order": "none"}, "notes_on_the_results": {"notes": ["By Löwdin's projections in the DFT code, Au1's d orbitals hold 9.74 electrons, and dxy + dx²−y² − (dxz + dyz)/2 − dz² is +0.18, with z along the axis of Vzz; Au2's d orbitals hold 9.59 electrons, and dxy + dx²−y² − (dxz + dyz)/2 − dz² is −0.20, with z along the axis of Vzz. These counts move charge from anions to cations, so they compare only between sites with like neighbours, and to about 0.03 electron. A positive imbalance makes Vzz more positive, but uneven p orbitals, which aren't counted, often outweigh it.", "The gradient at Au1 and Au2 is less sure than the known error says. Those of linear gold(I) were 11 to 38% too small, and those of square-planar gold(III) up to 1.9 mm/s off, most of all where the measured one is near zero.", "At K and Si, a coarser mesh of k-points may change the gradient by up to a quarter, or by 0.04 × 10²¹ V/m² where it is small.", "The remaining notes are on the crystal's structure and ground state.", "Spin–orbit coupling takes the ground state's density of states at the Fermi level from 0.11 to 0.09 per eV per atom."]}, "run_times": {"this_property": ["r²SCAN single point with electric field gradients (6 atoms, 3,087 k-points): 2.4 min on 4 vCPUs (Intel Xeon).", "r²SCAN single point with electric field gradients on a coarser k-mesh as a check (6 atoms, 1,620 k-points): 45 s on 4 vCPUs (Intel Xeon).", "r²SCAN single point (6 atoms, 750 k-points): 15 s on 4 vCPUs (AMD EPYC).", "Together these used 13 vCPU-minutes."]}}